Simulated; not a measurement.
{"material": "amorphous Hf₀.₅In₀.₅O₁.₅N₀.₁₇ on GaN", "family": "amorphous insulators on GaN and silicon carbide", "design": {"channel": "GaN", "host": "Hf", "guest": "In", "share": 0.5, "nitrogen": 0.1}, "what": "one periodic stack of amorphous Hf₀.₅In₀.₅O₁.₅N₀.₁₇ and GaN(0001), with two interfaces", "formula": "Ga120Hf22In22H18N128O74", "method": "Quenched from the melt with the learned potential PET-MAD, and partly relaxed in r²SCAN with the channel's inner planes held. The barriers use this stack's line-up, HSE06 edges for the channel, and dielectric-dependent PBE0 edges for the vibrating glass. The channel is two mirrored halves, whose backs are capped with hydrogen and face each other across a gap.", "check_against_measurements": {"summary": "Barriers for holes were compared with 18 photoemission values from three groups, mostly of simple oxides on GaN. A change of insulator within one group's values was 0.63 eV off, against 1.03 eV for predicting no change, but among the metal oxides alone it was hardly better than predicting no change. Barriers for electrons failed the same check (1.6 eV off, no better than no change), and oxynitrides, the interface's own dipole and the other properties are unchecked.", "properties": {"barrier for holes": {"bar": "missed, with an error in a change of 0.63 eV, where 0.5 was allowed and predicting no change gives 1.03", "least_change_taken_as_resolved": "0.65 eV"}}, "failed": {"barrier for electrons": "an error in a change of 1.63 eV, against a bar of 0.50 and 1.60 for predicting no change"}}, "known_limit": "Against 12 measured cases on GaN and SiC, ten of this method's conduction edges were within about 0.8 eV, as often high as low. MgO's was about 3 eV too low, and that of an oxide of Al and Ti 1.5 eV too high. So a change in the barrier for electrons between insulators was no better than predicting none.", "caveats": ["By our own rule, a cell is partly crystallised if its cations' strongest Bragg peak is over half a perfect crystal's. Glassy ones have 0.15 to 0.4 of it, and some lie between.", "The hybrid's gaps of these glasses can miss those of real films by about 2 eV either way. Silica's is 9.9 eV against a measured 8.9 (Afanas'ev and Stesmans, 2000), and MgO's barriers on GaN are 2.3 eV for holes and 0.1 for electrons, against a measured 1.2 and 2.8 (Supardan and colleagues, 2019)."], "against_photoemission": "This very pair wasn't compared. In the check's HfO₂ on GaN, the barrier for holes is 0.31 eV above the median of 2 series of measurements (whose values span 1.3 eV). Nitrogen moves the valence edge, and this design may miss by another amount.", "quench_ps": 13.8, "partly_crystallised": false, "strongest_bragg_peak_of_the_cations": 0.327, "barriers_ev": {"electrons": -0.214, "holes": 0.665}, "r2scan_gap_at_one_k_point_ev": 1.221, "largest_force_left_ev_angstrom": 0.052, "structure_from_learned_potential": {"lattice_angstrom": [[9.567, 5.524, 0.0], [-9.567, 5.524, 0.0], [0.0, 0.0, 47.245]], "sites_fractional": [["Ga", 0.9998, 0.5049, 0.5939], ["Ga", 0.1662, 0.836, 0.5938], ["Ga", 0.9951, 0.9992, 0.5947], ["Ga", 0.1704, 0.3366, 0.5917], ["Ga", 0.332, 0.6732, 0.5965], ["Ga", 0.3332, 0.1656, 0.5937], ["Ga", 0.4993, 0.5021, 0.5953], ["Ga", 0.6632, 0.8327, 0.5929], ["Ga", 0.5033, 0.0037, 0.592], ["Ga", 0.6668, 0.3338, 0.5908], ["Ga", 0.8303, 0.6651, 0.5938], ["Ga", 0.8349, 0.1658, 0.5945], ["N", 0.1666, 0.6701, 0.5805], ["N", 0.3329, 0.0008, 0.5801], ["N", 0.1657, 0.165, 0.5806], ["N", 0.3363, 0.5083, 0.5809], ["N", 0.497, 0.8336, 0.58], ["N", 0.4971, 0.3344, 0.5803], ["N", 0.6645, 0.6657, 0.5803], ["N", 0.831, 0.9989, 0.58], ["N", 0.6718, 0.1689, 0.5791], ["N", 0.8338, 0.5017, 0.5793], ["N", 0.9979, 0.8332, 0.5809], ["N", 0.001, 0.3365, 0.5806], ["Ga", 0.1673, 0.6671, 0.5393], ["Ga", 0.333, 1.0, 0.5388], ["Ga", 0.1663, 0.1658, 0.539], ["Ga", 0.3347, 0.5025, 0.5394], ["Ga", 0.499, 0.8325, 0.539], ["Ga", 0.4991, 0.3338, 0.5389], ["Ga", 0.6662, 0.6661, 0.5391], ["Ga", 0.8331, 1.0, 0.539], ["Ga", 0.668, 0.1667, 0.5384], ["Ga", 0.8341, 0.5008, 0.5385], ["Ga", 0.9996, 0.8332, 0.5393], ["Ga", 0.9996, 0.3337, 0.5392], ["N", 0.0, 0.5, 0.5254], ["N", 0.1667, 0.8333, 0.5254], ["N", 0.0, 0.0, 0.5254], ["N", 0.1667, 0.3333, 0.5254], ["N", 0.3333, 0.6667, 0.5254], ["N", 0.3333, 0.1667, 0.5254], ["N", 0.5, 0.5, 0.5254], ["N", 0.6667, 0.8333, 0.5254], ["N", 0.5, 0.0, 0.5254], ["N", 0.6667, 0.3333, 0.5254], ["N", 0.8333, 0.6667, 0.5254], ["N", 0.8333, 0.1667, 0.5254], ["Ga", 0.0, 0.5, 0.4839], ["Ga", 0.1667, 0.8333, 0.4839], ["Ga", 0.0, 0.0, 0.4839], ["Ga", 0.1667, 0.3333, 0.4839], ["Ga", 0.3333, 0.6667, 0.4839], ["Ga", 0.3333, 0.1667, 0.4839], ["Ga", 0.5, 0.5, 0.4839], ["Ga", 0.6667, 0.8333, 0.4839], ["Ga", 0.5, 0.0, 0.4839], ["Ga", 0.6667, 0.3333, 0.4839], ["Ga", 0.8333, 0.6667, 0.4839], ["Ga", 0.8333, 0.1667, 0.4839], ["N", 0.1667, 0.6667, 0.4704], ["N", 0.3333, 1.0, 0.4704], ["N", 0.1667, 0.1667, 0.4704], ["N", 0.3333, 0.5, 0.4704], ["N", 0.5, 0.8333, 0.4704], ["N", 0.5, 0.3333, 0.4704], ["N", 0.6667, 0.6667, 0.4704], ["N", 0.8333, 1.0, 0.4704], ["N", 0.6667, 0.1667, 0.4704], ["N", 0.8333, 0.5, 0.4704], ["N", 0.0, 0.8333, 0.4704], ["N", 1.0, 0.3333, 0.4704], ["Ga", 0.1667, 0.6667, 0.429], ["Ga", 0.3333, 1.0, 0.429], ["Ga", 0.1667, 0.1667, 0.429], ["Ga", 0.3333, 0.5, 0.429], ["Ga", 0.5, 0.8333, 0.429], ["Ga", 0.5, 0.3333, 0.429], ["Ga", 0.6667, 0.6667, 0.429], ["Ga", 0.8333, 1.0, 0.429], ["Ga", 0.6667, 0.1667, 0.429], ["Ga", 0.8333, 0.5, 0.429], ["Ga", 0.0, 0.8333, 0.429], ["Ga", 1.0, 0.3333, 0.429], ["N", 0.0, 0.5, 0.4154], ["N", 0.1667, 0.8333, 0.4154], ["N", 0.0, 0.0, 0.4154], ["N", 0.1667, 0.3333, 0.4154], ["N", 0.3333, 0.6667, 0.4154], ["N", 0.3333, 0.1667, 0.4154], ["N", 0.5, 0.5, 0.4154], ["N", 0.6667, 0.8333, 0.4154], ["N", 0.5, 0.0, 0.4154], ["N", 0.6667, 0.3333, 0.4154], ["N", 0.8333, 0.6667, 0.4154], ["N", 0.8333, 0.1667, 0.4154], ["Ga", 0.0, 0.5, 0.374], ["Ga", 0.1667, 0.8333, 0.374], ["Ga", 0.0, 0.0, 0.374], ["Ga", 0.1667, 0.3333, 0.374], ["Ga", 0.3333, 0.6667, 0.374], ["Ga", 0.3333, 0.1667, 0.374], ["Ga", 0.5, 0.5, 0.374], ["Ga", 0.6667, 0.8333, 0.374], ["Ga", 0.5, 0.0, 0.374], ["Ga", 0.6667, 0.3333, 0.374], ["Ga", 0.8333, 0.6667, 0.374], ["Ga", 0.8333, 0.1667, 0.374], ["N", 0.1667, 0.6667, 0.3604], ["N", 0.3333, 1.0, 0.3604], ["N", 0.1667, 0.1667, 0.3604], ["N", 0.3333, 0.5, 0.3604], ["N", 0.5, 0.8333, 0.3604], ["N", 0.5, 0.3333, 0.3604], ["N", 0.6667, 0.6667, 0.3604], ["N", 0.8333, 1.0, 0.3604], ["N", 0.6667, 0.1667, 0.3604], ["N", 0.8333, 0.5, 0.3604], ["N", 0.0, 0.8333, 0.3604], ["N", 1.0, 0.3333, 0.3604], ["H", 0.3333, 1.0, 0.3388], ["H", 0.1667, 0.1667, 0.3388], ["H", 0.3333, 0.5, 0.3388], ["H", 0.5, 0.8333, 0.3388], ["H", 0.6667, 0.6667, 0.3388], ["H", 0.6667, 0.1667, 0.3388], ["H", 0.8333, 0.5, 0.3388], ["H", 0.0, 0.8333, 0.3388], ["H", 1.0, 0.3333, 0.3388], ["Ga", 0.0024, 0.4996, 0.0005], ["Ga", 0.1678, 0.8313, 0.0005], ["Ga", 0.9986, 0.9982, 0.9991], ["Ga", 0.1565, 0.3236, 0.0026], ["Ga", 0.3335, 0.6649, 0.0021], ["Ga", 0.3311, 0.1617, 0.999], ["Ga", 0.4984, 0.4908, 0.9997], ["Ga", 0.6637, 0.8318, 0.0001], ["Ga", 0.4965, 0.9981, 0.9997], ["Ga", 0.6727, 0.333, 0.0005], ["Ga", 0.8345, 0.6662, 0.9997], ["Ga", 0.8268, 0.1619, 0.9992], ["N", 0.1667, 0.6651, 0.0145], ["N", 0.3317, 0.9969, 0.0139], ["N", 0.164, 0.161, 0.0139], ["N", 0.3302, 0.4925, 0.0134], ["N", 0.4995, 0.8326, 0.0142], ["N", 0.5019, 0.3282, 0.0135], ["N", 0.6643, 0.6634, 0.0126], ["N", 0.8323, 0.9978, 0.013], ["N", 0.6646, 0.1633, 0.0137], ["N", 0.8362, 0.5022, 0.0137], ["N", 0.0, 0.8334, 0.013], ["N", 0.9921, 0.328, 0.0141], ["Ga", 0.1665, 0.6666, 0.0553], ["Ga", 0.3335, 0.9999, 0.0548], ["Ga", 0.1667, 0.1652, 0.055], ["Ga", 0.3335, 0.499, 0.0549], ["Ga", 0.5004, 0.8339, 0.0551], ["Ga", 0.5002, 0.3323, 0.0546], ["Ga", 0.6664, 0.6662, 0.0544], ["Ga", 0.8336, 0.0001, 0.0546], ["Ga", 0.6665, 0.1661, 0.0548], ["Ga", 0.8337, 0.5004, 0.0549], ["Ga", 0.0002, 0.8336, 0.0546], ["Ga", 0.9983, 0.3325, 0.0552], ["N", 0.0, 0.5, 0.0685], ["N", 0.1667, 0.8333, 0.0685], ["N", 0.0, 0.0, 0.0685], ["N", 0.1667, 0.3333, 0.0685], ["N", 0.3333, 0.6667, 0.0685], ["N", 0.3333, 0.1667, 0.0685], ["N", 0.5, 0.5, 0.0685], ["N", 0.6667, 0.8333, 0.0685], ["N", 0.5, 0.0, 0.0685], ["N", 0.6667, 0.3333, 0.0685], ["N", 0.8333, 0.6667, 0.0685], ["N", 0.8333, 0.1667, 0.0685], ["Ga", 0.0, 0.5, 0.1099], ["Ga", 0.1667, 0.8333, 0.1099], ["Ga", 0.0, 0.0, 0.1099], ["Ga", 0.1667, 0.3333, 0.1099], ["Ga", 0.3333, 0.6667, 0.1099], ["Ga", 0.3333, 0.1667, 0.1099], ["Ga", 0.5, 0.5, 0.1099], ["Ga", 0.6667, 0.8333, 0.1099], ["Ga", 0.5, 0.0, 0.1099], ["Ga", 0.6667, 0.3333, 0.1099], ["Ga", 0.8333, 0.6667, 0.1099], ["Ga", 0.8333, 0.1667, 0.1099], ["N", 0.1667, 0.6667, 0.1235], ["N", 0.3333, 1.0, 0.1235], ["N", 0.1667, 0.1667, 0.1235], ["N", 0.3333, 0.5, 0.1235], ["N", 0.5, 0.8333, 0.1235], ["N", 0.5, 0.3333, 0.1235], ["N", 0.6667, 0.6667, 0.1235], ["N", 0.8333, 1.0, 0.1235], ["N", 0.6667, 0.1667, 0.1235], ["N", 0.8333, 0.5, 0.1235], ["N", 0.0, 0.8333, 0.1235], ["N", 1.0, 0.3333, 0.1235], ["Ga", 0.1667, 0.6667, 0.1649], ["Ga", 0.3333, 1.0, 0.1649], ["Ga", 0.1667, 0.1667, 0.1649], ["Ga", 0.3333, 0.5, 0.1649], ["Ga", 0.5, 0.8333, 0.1649], ["Ga", 0.5, 0.3333, 0.1649], ["Ga", 0.6667, 0.6667, 0.1649], ["Ga", 0.8333, 1.0, 0.1649], ["Ga", 0.6667, 0.1667, 0.1649], ["Ga", 0.8333, 0.5, 0.1649], ["Ga", 0.0, 0.8333, 0.1649], ["Ga", 1.0, 0.3333, 0.1649], ["N", 0.0, 0.5, 0.1785], ["N", 0.1667, 0.8333, 0.1785], ["N", 0.0, 0.0, 0.1785], ["N", 0.1667, 0.3333, 0.1785], ["N", 0.3333, 0.6667, 0.1785], ["N", 0.3333, 0.1667, 0.1785], ["N", 0.5, 0.5, 0.1785], ["N", 0.6667, 0.8333, 0.1785], ["N", 0.5, 0.0, 0.1785], ["N", 0.6667, 0.3333, 0.1785], ["N", 0.8333, 0.6667, 0.1785], ["N", 0.8333, 0.1667, 0.1785], ["Ga", 0.0, 0.5, 0.2199], ["Ga", 0.1667, 0.8333, 0.2199], ["Ga", 0.0, 0.0, 0.2199], ["Ga", 0.1667, 0.3333, 0.2199], ["Ga", 0.3333, 0.6667, 0.2199], ["Ga", 0.3333, 0.1667, 0.2199], ["Ga", 0.5, 0.5, 0.2199], ["Ga", 0.6667, 0.8333, 0.2199], ["Ga", 0.5, 0.0, 0.2199], ["Ga", 0.6667, 0.3333, 0.2199], ["Ga", 0.8333, 0.6667, 0.2199], ["Ga", 0.8333, 0.1667, 0.2199], ["N", 0.1667, 0.6667, 0.2334], ["N", 0.3333, 1.0, 0.2334], ["N", 0.1667, 0.1667, 0.2334], ["N", 0.3333, 0.5, 0.2334], ["N", 0.5, 0.8333, 0.2334], ["N", 0.5, 0.3333, 0.2334], ["N", 0.6667, 0.6667, 0.2334], ["N", 0.8333, 1.0, 0.2334], ["N", 0.6667, 0.1667, 0.2334], ["N", 0.8333, 0.5, 0.2334], ["N", 0.0, 0.8333, 0.2334], ["N", 1.0, 0.3333, 0.2334], ["H", 0.3333, 1.0, 0.255], ["H", 0.1667, 0.1667, 0.255], ["H", 0.3333, 0.5, 0.255], ["H", 0.5, 0.8333, 0.255], ["H", 0.6667, 0.6667, 0.255], ["H", 0.6667, 0.1667, 0.255], ["H", 0.8333, 0.5, 0.255], ["H", 0.0, 0.8333, 0.255], ["H", 1.0, 0.3333, 0.255], ["O", 0.3188, 0.7034, 0.6356], ["O", 0.4396, 0.9942, 0.6803], ["N", 0.5148, 0.2091, 0.7414], ["O", 0.1227, 0.2211, 0.9055], ["O", 0.2481, 0.6729, 0.6926], ["In", 0.3089, 0.4647, 0.9474], ["In", 0.6261, 0.2134, 0.8131], ["Hf", 0.7916, 0.131, 0.874], ["O", 0.0063, 0.7446, 0.7448], ["O", 0.8712, 0.1668, 0.6328], ["O", 0.2394, 0.3341, 0.7957], ["O", 0.2592, 0.8218, 0.9004], ["Hf", 0.1302, 0.3949, 0.881], ["In", 0.1142, 0.2417, 0.7159], ["N", 0.3083, 0.433, 0.8625], ["O", 0.3266, 0.1576, 0.9609], ["O", 0.4731, 0.0935, 0.8514], ["Hf", 0.7355, 0.5891, 0.8274], ["O", 0.4978, 0.8275, 0.9088], ["O", 0.3051, 0.4271, 0.6897], ["O", 0.7049, 0.9938, 0.679], ["O", 0.9166, 0.6428, 0.8458], ["In", 0.6585, 0.6773, 0.6571], ["O", 0.5067, 0.9963, 0.9611], ["O", 0.9184, 0.0466, 0.7146], ["O", 0.6204, 0.9629, 0.7388], ["O", 0.6635, 0.3257, 0.6297], ["O", 0.6132, 0.0945, 0.8974], ["O", 0.3743, 0.7039, 0.8001], ["O", 0.7474, 0.7686, 0.8419], ["Hf", 0.3476, 0.5945, 0.7119], ["In", 0.6575, 0.6596, 0.9414], ["Hf", 0.7237, 0.8941, 0.7144], ["O", 0.5971, 0.4107, 0.8497], ["Hf", 0.3773, 0.2386, 0.7635], ["O", 0.7855, 0.6426, 0.7875], ["O", 0.8374, 0.8387, 0.6809], ["Hf", 0.6029, 0.3812, 0.7152], ["In", 0.1978, 0.0977, 0.887], ["O", 0.6504, 0.8539, 0.7881], ["In", 0.2336, 0.515, 0.78], ["O", 0.4085, 0.2071, 0.9002], ["Hf", 0.8027, 0.481, 0.6568], ["O", 0.1259, 0.3043, 0.9631], ["In", 0.3999, 0.3733, 0.832], ["O", 0.4929, 0.0121, 0.7994], ["Hf", 0.3285, 0.3296, 0.6576], ["O", 0.1636, 0.8433, 0.6338], ["O", 0.6992, 0.3419, 0.9616], ["In", 0.4469, 0.6196, 0.8862], ["Hf", 0.5216, 0.1746, 0.6568], ["O", 0.4967, 0.4372, 0.7463], ["In", 0.1817, 0.9339, 0.7396], ["O", 0.8185, 0.0167, 0.9072], ["Hf", 0.8903, 0.7103, 0.7087], ["In", 0.5097, 0.8644, 0.6571], ["O", 0.9954, 0.6177, 0.9142], ["In", 0.0159, 0.8361, 0.938], ["O", 0.7925, 0.5055, 0.7316], ["O", 0.9825, 0.2312, 0.8517], ["N", 0.028, 0.885, 0.8942], ["O", 0.1905, 0.3467, 0.6305], ["Hf", 0.4312, 0.9089, 0.8761], ["O", 0.6595, 0.8354, 0.9604], ["O", 0.5339, 0.7246, 0.6894], ["O", 0.6417, 0.8195, 0.6314], ["In", 0.0287, 0.3617, 0.6489], ["Hf", 0.1473, 0.6908, 0.6602], ["O", 0.7785, 0.4151, 0.8045], ["Hf", 0.5794, 0.78, 0.8258], ["O", 0.5416, 0.5782, 0.8122], ["O", 0.9933, 0.0013, 0.9586], ["O", 0.6894, 0.3022, 0.6829], ["N", 0.6437, 0.6557, 0.8983], ["O", 0.981, 0.2599, 0.6855], ["Hf", 0.98, 0.153, 0.9369], ["N", 0.998, 0.519, 0.6346], ["O", 0.8146, 0.1413, 0.9591], ["In", 0.5061, 0.294, 0.9415], ["O", 0.5227, 0.0264, 0.6301], ["Hf", 0.0819, 0.7156, 0.8739], ["O", 0.4475, 0.6733, 0.7493], ["O", 0.434, 0.7546, 0.8555], ["O", 0.9629, 0.6065, 0.6829], ["O", 0.9272, 0.3019, 0.909], ["O", 0.3408, 0.1619, 0.6342], ["In", 0.6137, 0.6406, 0.7667], ["Hf", 0.5862, 0.2693, 0.878], ["In", 0.2027, 0.6859, 0.9366], ["O", 0.4891, 0.492, 0.6351], ["O", 0.7019, 0.5527, 0.6848], ["O", 0.6843, 0.9738, 0.8494], ["O", 0.3394, 0.8784, 0.7448], ["Hf", 0.8679, 0.4237, 0.9314], ["O", 0.8387, 0.6806, 0.96], ["Hf", 0.4744, 0.8578, 0.7714], ["O", 0.2489, 0.5366, 0.9126], ["In", 0.0965, 0.1866, 0.8239], ["O", 0.1401, 0.1566, 0.6745], ["O", 0.3312, 0.6526, 0.9635], ["In", 0.951, 0.4605, 0.831], ["In", 0.9045, 0.5599, 0.7689], ["O", 0.7993, 0.6309, 0.6322], ["O", 0.9823, 0.9873, 0.6334], ["O", 0.1931, 0.4374, 0.7385], ["In", 0.8191, 0.8322, 0.8839], ["O", 0.694, 0.3905, 0.9096], ["N", 0.0875, 0.5381, 0.8637], ["In", 0.1381, 0.9832, 0.6587], ["O", 0.1626, 0.8199, 0.9614], ["O", 0.1062, 0.8693, 0.6957], ["Hf", 0.3116, 0.0194, 0.8202], ["O", 0.0135, 0.5012, 0.9617], ["In", 0.5053, 0.0429, 0.7209], ["Hf", 0.6272, 0.9703, 0.9359], ["O", 0.7533, 0.2725, 0.8525], ["O", 0.4532, 0.2472, 0.8044], ["O", 0.4484, 0.279, 0.6825], ["N", 0.2221, 0.1227, 0.8421], ["O", 0.7439, 0.7396, 0.7324], ["O", 0.2134, 0.147, 0.7368], ["N", 0.4944, 0.4743, 0.9586], ["Hf", 0.9028, 0.0599, 0.6666], ["O", 0.0446, 0.5103, 0.7896], ["O", 0.2396, 0.0223, 0.7817], ["O", 0.2386, 0.8554, 0.8468]]}, "structure_after_r2scan": {"lattice_angstrom": [[9.567, 5.524, 0.0], [-9.567, 5.524, 0.0], [0.0, 0.0, 47.245]], "sites_fractional": [["Ga", 0.0002, 0.505, 0.5937], ["Ga", 0.167, 0.8374, 0.5938], ["Ga", 0.9962, 0.9999, 0.5948], ["Ga", 0.1715, 0.3374, 0.5916], ["Ga", 0.3336, 0.6741, 0.5959], ["Ga", 0.3342, 0.1669, 0.5939], ["Ga", 0.5001, 0.5029, 0.5953], ["Ga", 0.6642, 0.8339, 0.5929], ["Ga", 0.5043, 0.0052, 0.5922], ["Ga", 0.6679, 0.3348, 0.5911], ["Ga", 0.8308, 0.6659, 0.5938], ["Ga", 0.8359, 0.1661, 0.5943], ["N", 0.1673, 0.6711, 0.5805], ["N", 0.3338, 0.002, 0.5802], ["N", 0.1667, 0.1658, 0.5807], ["N", 0.3374, 0.509, 0.5807], ["N", 0.4983, 0.8354, 0.5799], ["N", 0.4983, 0.3353, 0.5804], ["N", 0.6652, 0.6667, 0.5803], ["N", 0.8323, 0.9995, 0.58], ["N", 0.6729, 0.1701, 0.5792], ["N", 0.8345, 0.5026, 0.5794], ["N", 0.9987, 0.834, 0.581], ["N", 0.002, 0.3371, 0.5805], ["Ga", 0.1673, 0.6673, 0.5393], ["Ga", 0.3332, 0.0002, 0.5389], ["Ga", 0.1665, 0.1659, 0.5391], ["Ga", 0.3349, 0.5025, 0.5393], ["Ga", 0.4993, 0.8329, 0.539], ["Ga", 0.4992, 0.3339, 0.539], ["Ga", 0.6663, 0.6663, 0.5392], ["Ga", 0.8333, 0.0, 0.539], ["Ga", 0.6681, 0.1669, 0.5385], ["Ga", 0.8341, 0.5009, 0.5385], ["Ga", 0.9996, 0.8333, 0.5394], ["Ga", 0.9997, 0.3338, 0.5391], ["N", 0.0, 0.5, 0.5254], ["N", 0.1667, 0.8333, 0.5254], ["N", 0.0, 0.0, 0.5254], ["N", 0.1667, 0.3333, 0.5254], ["N", 0.3333, 0.6667, 0.5254], ["N", 0.3333, 0.1667, 0.5254], ["N", 0.5, 0.5, 0.5254], ["N", 0.6667, 0.8333, 0.5254], ["N", 0.5, 0.0, 0.5254], ["N", 0.6667, 0.3333, 0.5254], ["N", 0.8333, 0.6667, 0.5254], ["N", 0.8333, 0.1667, 0.5254], ["Ga", 0.0, 0.5, 0.4839], ["Ga", 0.1667, 0.8333, 0.4839], ["Ga", 0.0, 0.0, 0.4839], ["Ga", 0.1667, 0.3333, 0.4839], ["Ga", 0.3333, 0.6667, 0.4839], ["Ga", 0.3333, 0.1667, 0.4839], ["Ga", 0.5, 0.5, 0.4839], ["Ga", 0.6667, 0.8333, 0.4839], ["Ga", 0.5, 0.0, 0.4839], ["Ga", 0.6667, 0.3333, 0.4839], ["Ga", 0.8333, 0.6667, 0.4839], ["Ga", 0.8333, 0.1667, 0.4839], ["N", 0.1667, 0.6667, 0.4704], ["N", 0.3333, 1.0, 0.4704], ["N", 0.1667, 0.1667, 0.4704], ["N", 0.3333, 0.5, 0.4704], ["N", 0.5, 0.8333, 0.4704], ["N", 0.5, 0.3333, 0.4704], ["N", 0.6667, 0.6667, 0.4704], ["N", 0.8333, 1.0, 0.4704], ["N", 0.6667, 0.1667, 0.4704], ["N", 0.8333, 0.5, 0.4704], ["N", 0.0, 0.8333, 0.4704], ["N", 1.0, 0.3333, 0.4704], ["Ga", 0.1667, 0.6667, 0.429], ["Ga", 0.3333, 1.0, 0.429], ["Ga", 0.1667, 0.1667, 0.429], ["Ga", 0.3333, 0.5, 0.429], ["Ga", 0.5, 0.8333, 0.429], ["Ga", 0.5, 0.3333, 0.429], ["Ga", 0.6667, 0.6667, 0.429], ["Ga", 0.8333, 1.0, 0.429], ["Ga", 0.6667, 0.1667, 0.429], ["Ga", 0.8333, 0.5, 0.429], ["Ga", 0.0, 0.8333, 0.429], ["Ga", 1.0, 0.3333, 0.429], ["N", 0.0, 0.5, 0.4154], ["N", 0.1667, 0.8333, 0.4154], ["N", 0.0, 0.0, 0.4154], ["N", 0.1667, 0.3333, 0.4154], ["N", 0.3333, 0.6667, 0.4154], ["N", 0.3333, 0.1667, 0.4154], ["N", 0.5, 0.5, 0.4154], ["N", 0.6667, 0.8333, 0.4154], ["N", 0.5, 0.0, 0.4154], ["N", 0.6667, 0.3333, 0.4154], ["N", 0.8333, 0.6667, 0.4154], ["N", 0.8333, 0.1667, 0.4154], ["Ga", 0.0, 0.5, 0.374], ["Ga", 0.1667, 0.8333, 0.374], ["Ga", 0.0, 0.0, 0.374], ["Ga", 0.1667, 0.3333, 0.374], ["Ga", 0.3333, 0.6667, 0.374], ["Ga", 0.3333, 0.1667, 0.374], ["Ga", 0.5, 0.5, 0.374], ["Ga", 0.6667, 0.8333, 0.374], ["Ga", 0.5, 0.0, 0.374], ["Ga", 0.6667, 0.3333, 0.374], ["Ga", 0.8333, 0.6667, 0.374], ["Ga", 0.8333, 0.1667, 0.374], ["N", 0.1667, 0.6667, 0.3604], ["N", 0.3333, 1.0, 0.3604], ["N", 0.1667, 0.1667, 0.3604], ["N", 0.3333, 0.5, 0.3604], ["N", 0.5, 0.8333, 0.3604], ["N", 0.5, 0.3333, 0.3604], ["N", 0.6667, 0.6667, 0.3604], ["N", 0.8333, 1.0, 0.3604], ["N", 0.6667, 0.1667, 0.3604], ["N", 0.8333, 0.5, 0.3604], ["N", 0.0, 0.8333, 0.3604], ["N", 1.0, 0.3333, 0.3604], ["H", 0.3333, 1.0, 0.3388], ["H", 0.1667, 0.1667, 0.3388], ["H", 0.3333, 0.5, 0.3388], ["H", 0.5, 0.8333, 0.3388], ["H", 0.6667, 0.6667, 0.3388], ["H", 0.6667, 0.1667, 0.3388], ["H", 0.8333, 0.5, 0.3388], ["H", 0.0, 0.8333, 0.3388], ["H", 1.0, 0.3333, 0.3388], ["Ga", 0.003, 0.5004, 0.0006], ["Ga", 0.1689, 0.832, 0.0005], ["Ga", 0.9996, 0.9988, 0.9992], ["Ga", 0.1575, 0.3246, 0.0028], ["Ga", 0.3342, 0.6656, 0.0021], ["Ga", 0.332, 0.1624, 0.9991], ["Ga", 0.4991, 0.4915, 0.9996], ["Ga", 0.6647, 0.8329, 0.9998], ["Ga", 0.4978, 0.999, 0.9998], ["Ga", 0.6743, 0.3338, 0.0004], ["Ga", 0.8351, 0.6667, 0.9996], ["Ga", 0.8281, 0.1627, 0.9993], ["N", 0.1677, 0.6659, 0.0146], ["N", 0.3329, 0.9978, 0.0139], ["N", 0.1649, 0.1617, 0.0139], ["N", 0.3311, 0.4932, 0.0134], ["N", 0.5007, 0.8333, 0.0141], ["N", 0.5032, 0.3291, 0.0135], ["N", 0.6652, 0.6644, 0.0125], ["N", 0.8332, 0.9983, 0.013], ["N", 0.666, 0.1641, 0.0138], ["N", 0.8372, 0.5031, 0.0138], ["N", 0.0009, 0.8338, 0.0129], ["N", 0.993, 0.3289, 0.0142], ["Ga", 0.1666, 0.6668, 0.0553], ["Ga", 0.3337, 1.0, 0.0548], ["Ga", 0.1666, 0.1653, 0.055], ["Ga", 0.3335, 0.4991, 0.055], ["Ga", 0.5006, 0.8341, 0.0551], ["Ga", 0.5004, 0.3324, 0.0546], ["Ga", 0.6665, 0.6665, 0.0544], ["Ga", 0.8336, 0.0001, 0.0545], ["Ga", 0.6666, 0.1662, 0.0548], ["Ga", 0.8338, 0.5006, 0.0549], ["Ga", 0.0002, 0.8337, 0.0546], ["Ga", 0.9982, 0.3326, 0.0552], ["N", 0.0, 0.5, 0.0685], ["N", 0.1667, 0.8333, 0.0685], ["N", 0.0, 0.0, 0.0685], ["N", 0.1667, 0.3333, 0.0685], ["N", 0.3333, 0.6667, 0.0685], ["N", 0.3333, 0.1667, 0.0685], ["N", 0.5, 0.5, 0.0685], ["N", 0.6667, 0.8333, 0.0685], ["N", 0.5, 0.0, 0.0685], ["N", 0.6667, 0.3333, 0.0685], ["N", 0.8333, 0.6667, 0.0685], ["N", 0.8333, 0.1667, 0.0685], ["Ga", 0.0, 0.5, 0.1099], ["Ga", 0.1667, 0.8333, 0.1099], ["Ga", 0.0, 0.0, 0.1099], ["Ga", 0.1667, 0.3333, 0.1099], ["Ga", 0.3333, 0.6667, 0.1099], ["Ga", 0.3333, 0.1667, 0.1099], ["Ga", 0.5, 0.5, 0.1099], ["Ga", 0.6667, 0.8333, 0.1099], ["Ga", 0.5, 0.0, 0.1099], ["Ga", 0.6667, 0.3333, 0.1099], ["Ga", 0.8333, 0.6667, 0.1099], ["Ga", 0.8333, 0.1667, 0.1099], ["N", 0.1667, 0.6667, 0.1235], ["N", 0.3333, 1.0, 0.1235], ["N", 0.1667, 0.1667, 0.1235], ["N", 0.3333, 0.5, 0.1235], ["N", 0.5, 0.8333, 0.1235], ["N", 0.5, 0.3333, 0.1235], ["N", 0.6667, 0.6667, 0.1235], ["N", 0.8333, 1.0, 0.1235], ["N", 0.6667, 0.1667, 0.1235], ["N", 0.8333, 0.5, 0.1235], ["N", 0.0, 0.8333, 0.1235], ["N", 1.0, 0.3333, 0.1235], ["Ga", 0.1667, 0.6667, 0.1649], ["Ga", 0.3333, 1.0, 0.1649], ["Ga", 0.1667, 0.1667, 0.1649], ["Ga", 0.3333, 0.5, 0.1649], ["Ga", 0.5, 0.8333, 0.1649], ["Ga", 0.5, 0.3333, 0.1649], ["Ga", 0.6667, 0.6667, 0.1649], ["Ga", 0.8333, 1.0, 0.1649], ["Ga", 0.6667, 0.1667, 0.1649], ["Ga", 0.8333, 0.5, 0.1649], ["Ga", 0.0, 0.8333, 0.1649], ["Ga", 1.0, 0.3333, 0.1649], ["N", 0.0, 0.5, 0.1785], ["N", 0.1667, 0.8333, 0.1785], ["N", 0.0, 0.0, 0.1785], ["N", 0.1667, 0.3333, 0.1785], ["N", 0.3333, 0.6667, 0.1785], ["N", 0.3333, 0.1667, 0.1785], ["N", 0.5, 0.5, 0.1785], ["N", 0.6667, 0.8333, 0.1785], ["N", 0.5, 0.0, 0.1785], ["N", 0.6667, 0.3333, 0.1785], ["N", 0.8333, 0.6667, 0.1785], ["N", 0.8333, 0.1667, 0.1785], ["Ga", 0.0, 0.5, 0.2199], ["Ga", 0.1667, 0.8333, 0.2199], ["Ga", 0.0, 0.0, 0.2199], ["Ga", 0.1667, 0.3333, 0.2199], ["Ga", 0.3333, 0.6667, 0.2199], ["Ga", 0.3333, 0.1667, 0.2199], ["Ga", 0.5, 0.5, 0.2199], ["Ga", 0.6667, 0.8333, 0.2199], ["Ga", 0.5, 0.0, 0.2199], ["Ga", 0.6667, 0.3333, 0.2199], ["Ga", 0.8333, 0.6667, 0.2199], ["Ga", 0.8333, 0.1667, 0.2199], ["N", 0.1667, 0.6667, 0.2334], ["N", 0.3333, 1.0, 0.2334], ["N", 0.1667, 0.1667, 0.2334], ["N", 0.3333, 0.5, 0.2334], ["N", 0.5, 0.8333, 0.2334], ["N", 0.5, 0.3333, 0.2334], ["N", 0.6667, 0.6667, 0.2334], ["N", 0.8333, 1.0, 0.2334], ["N", 0.6667, 0.1667, 0.2334], ["N", 0.8333, 0.5, 0.2334], ["N", 0.0, 0.8333, 0.2334], ["N", 1.0, 0.3333, 0.2334], ["H", 0.3333, 1.0, 0.255], ["H", 0.1667, 0.1667, 0.255], ["H", 0.3333, 0.5, 0.255], ["H", 0.5, 0.8333, 0.255], ["H", 0.6667, 0.6667, 0.255], ["H", 0.6667, 0.1667, 0.255], ["H", 0.8333, 0.5, 0.255], ["H", 0.0, 0.8333, 0.255], ["H", 1.0, 0.3333, 0.255], ["O", 0.3212, 0.7056, 0.6349], ["O", 0.4402, 0.9992, 0.6804], ["N", 0.5157, 0.2169, 0.7419], ["O", 0.1281, 0.2279, 0.9065], ["O", 0.2482, 0.6761, 0.692], ["In", 0.3093, 0.4645, 0.9471], ["In", 0.6301, 0.2236, 0.8137], ["Hf", 0.7929, 0.139, 0.8745], ["O", 0.0084, 0.7526, 0.7456], ["O", 0.8725, 0.1675, 0.6326], ["O", 0.2498, 0.3454, 0.7953], ["O", 0.2673, 0.83, 0.9003], ["Hf", 0.1306, 0.3997, 0.8815], ["In", 0.1126, 0.2463, 0.7161], ["N", 0.3061, 0.4331, 0.8619], ["O", 0.3279, 0.1596, 0.9611], ["O", 0.4785, 0.1039, 0.8517], ["Hf", 0.7434, 0.6041, 0.8277], ["O", 0.5033, 0.8336, 0.9082], ["O", 0.3058, 0.4322, 0.6897], ["O", 0.7058, 0.9983, 0.679], ["O", 0.9255, 0.6579, 0.8455], ["In", 0.6595, 0.6804, 0.6571], ["O", 0.5082, 0.9978, 0.9613], ["O", 0.9177, 0.0505, 0.7152], ["O", 0.623, 0.9728, 0.7388], ["O", 0.6671, 0.33, 0.6299], ["O", 0.6172, 0.1043, 0.8983], ["O", 0.3766, 0.7139, 0.7999], ["O", 0.7523, 0.7832, 0.842], ["Hf", 0.3479, 0.5996, 0.7117], ["In", 0.6583, 0.6605, 0.941], ["Hf", 0.7231, 0.8997, 0.7147], ["O", 0.6061, 0.423, 0.8501], ["Hf", 0.3787, 0.2489, 0.7641], ["O", 0.7893, 0.6527, 0.7878], ["O", 0.8373, 0.8444, 0.6808], ["Hf", 0.6059, 0.3901, 0.7158], ["In", 0.202, 0.104, 0.8875], ["O", 0.6497, 0.8586, 0.7876], ["In", 0.2392, 0.525, 0.7796], ["O", 0.4133, 0.2178, 0.9004], ["Hf", 0.8059, 0.4859, 0.6573], ["O", 0.1266, 0.3058, 0.9634], ["In", 0.4112, 0.386, 0.832], ["O", 0.5002, 0.0213, 0.7996], ["Hf", 0.3302, 0.3336, 0.6579], ["O", 0.1652, 0.8464, 0.634], ["O", 0.702, 0.344, 0.9616], ["In", 0.4487, 0.6228, 0.8858], ["Hf", 0.5253, 0.1805, 0.6571], ["O", 0.5013, 0.4472, 0.7466], ["In", 0.1836, 0.9437, 0.7408], ["O", 0.822, 0.0218, 0.907], ["Hf", 0.8959, 0.7206, 0.709], ["In", 0.5114, 0.8686, 0.6571], ["O", 0.0025, 0.6286, 0.9149], ["In", 0.0173, 0.8351, 0.9379], ["O", 0.7975, 0.5129, 0.7315], ["O", 0.9834, 0.2313, 0.853], ["N", 0.0316, 0.8909, 0.8944], ["O", 0.1927, 0.3495, 0.6303], ["Hf", 0.44, 0.9163, 0.8753], ["O", 0.6603, 0.8375, 0.9601], ["O", 0.5344, 0.7283, 0.6892], ["O", 0.6435, 0.8232, 0.6314], ["In", 0.0297, 0.361, 0.649], ["Hf", 0.1502, 0.6905, 0.6587], ["O", 0.7825, 0.4253, 0.8048], ["Hf", 0.5812, 0.7904, 0.8258], ["O", 0.5467, 0.5893, 0.813], ["O", 0.9946, 0.0019, 0.9587], ["O", 0.6923, 0.3086, 0.6834], ["N", 0.6465, 0.6589, 0.8977], ["O", 0.9788, 0.2617, 0.6858], ["Hf", 0.9829, 0.1545, 0.9373], ["N", 0.9984, 0.5181, 0.6346], ["O", 0.8166, 0.1421, 0.9593], ["In", 0.5083, 0.296, 0.9418], ["O", 0.5245, 0.0306, 0.6302], ["Hf", 0.0892, 0.7266, 0.874], ["O", 0.4487, 0.6813, 0.749], ["O", 0.4315, 0.7537, 0.8553], ["O", 0.9688, 0.6218, 0.6818], ["O", 0.9294, 0.3073, 0.9093], ["O", 0.3431, 0.1652, 0.6344], ["In", 0.617, 0.6511, 0.767], ["Hf", 0.5915, 0.2795, 0.8783], ["In", 0.212, 0.6946, 0.9363], ["O", 0.4901, 0.4943, 0.635], ["O", 0.7048, 0.559, 0.6852], ["O", 0.6721, 0.9801, 0.8507], ["O", 0.3408, 0.8863, 0.7447], ["Hf", 0.8728, 0.4324, 0.9313], ["O", 0.839, 0.681, 0.9599], ["Hf", 0.4757, 0.8676, 0.7712], ["O", 0.253, 0.5412, 0.9126], ["In", 0.1135, 0.2089, 0.8256], ["O", 0.1414, 0.1618, 0.6745], ["O", 0.3318, 0.6518, 0.9636], ["In", 0.9566, 0.4735, 0.831], ["In", 0.9074, 0.5674, 0.7691], ["O", 0.8001, 0.633, 0.6322], ["O", 0.986, 0.9896, 0.6335], ["O", 0.1945, 0.444, 0.7385], ["In", 0.8232, 0.8398, 0.8842], ["O", 0.699, 0.4006, 0.9099], ["N", 0.0871, 0.5437, 0.8649], ["In", 0.1423, 0.9879, 0.6593], ["O", 0.1656, 0.8223, 0.9616], ["O", 0.1046, 0.8855, 0.6979], ["Hf", 0.3148, 0.0287, 0.8208], ["O", 0.0138, 0.5028, 0.962], ["In", 0.5069, 0.052, 0.7209], ["Hf", 0.6304, 0.9751, 0.936], ["O", 0.7593, 0.2827, 0.8531], ["O", 0.4572, 0.2558, 0.805], ["O", 0.4525, 0.2859, 0.6826], ["N", 0.2236, 0.1253, 0.8429], ["O", 0.7466, 0.7469, 0.7325], ["O", 0.2143, 0.1573, 0.7379], ["N", 0.4953, 0.4755, 0.9586], ["Hf", 0.9038, 0.061, 0.6666], ["O", 0.0503, 0.52, 0.7899], ["O", 0.2452, 0.0326, 0.7822], ["O", 0.247, 0.8632, 0.847]]}, "definitions": "The barrier for holes is the channel's valence edge less the insulator's, and that for electrons is the insulator's conduction edge less the channel's. By our own rule, the glass's valence edge passes over one filled level for every 20 anions, which in oxides usually puts it 0.2 to 0.7 eV under the highest, and with nitrogen can put it further. Its conduction edge passes over up to as many empty levels that are spread over fewer than ten atoms.", "run_times": ["r²SCAN and HSE06 on the channel's crystal (4 atoms): 11 s on 16 vCPUs (Intel Xeon).", "melt, quench and vibrations of the glass with PET-MAD, 6 runs (112 atoms): 1,562 to 2,369 s each on 4 vCPUs (AMD EPYC, Intel Xeon).", "r²SCAN relaxation of the glass in the DFT code, 6 runs (112 atoms): 341 to 787 s each on 16 vCPUs (Intel Xeon).", "levels of the glass in the DFT code, once with HSE06 and twice with dielectric-dependent PBE0, 6 runs (112 atoms): 690 to 1,390 s each on 16 vCPUs (Intel Xeon).", "melt and quench of the insulator on the channel with PET-MAD, 10 runs (294 atoms): 1,203 to 3,436 s each on 16 vCPUs (AMD EPYC).", "r²SCAN relaxation of the stack in the DFT code, 10 runs (384 atoms): 500 to 1,212 s each on 16 vCPUs (Intel Xeon)."]}